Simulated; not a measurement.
{"formula": "CoRhNbO6", "space_group": "P4_2nm", "property": "orbital make-up of the electronic states", "method": {"name": "r²SCAN+U (U = 2.3 eV on Co), with Löwdin's projections of the states", "program": "our DFT code", "known_error": "In our tests on eleven compounds of Cr to Ni, VASP's U, which acts on other orbitals than our DFT code's, gave the d states 1 to 9 points more of the valence edge, in one made the lowest empty state another band's, and moved the d states' centre up by up to 0.4 eV and the anion's p down by up to 0.6 in the five where those were compared, while another choice of orbitals often changes a share by 10 to 60% of itself."}, "notes": ["Our DFT code projects the states on free atoms' orbitals, made orthogonal by Löwdin's method, and our own script averages over energy, so counts and shares are approximate.", "A shell's centre is the mean energy of the middle 80% of its filled states, over all its element's atoms, and its marks are the means around their 10% and 90% points. Its count includes its share of the bonds, so a formally empty shell has one too.", "What a shell has below the lowest energy that is counted, as in the 2s bands of N, O and F, is left out, so its count can be short.", "Energies are from the Fermi level, and states are counted down to −12 eV. A shell may have gaps between its marks, so its centre is a mean and needn't be a level. Weight in a distant band can pull a mark far out, and the centre too.", "The U lowers the filled states of the shell that it acts on and raises the empty ones, so these figures depend on its size.", "Densities of states are of both spins, and are converged to about 5%, except beside narrow peaks and in dips. Those at the Fermi level are averaged over about 0.1 eV, so beside a steep edge they take in its tail.", "The rest of the states lies in shells that aren't named, such as most elements' outer s, or in no orbital, as between the atoms. Most metals' empty p shells aren't projected on, so their neighbours' counts and shares take in part of that weight.", "The remaining notes are on the crystal's structure and ground state.", "r²SCAN+U can choose the wrong magnetic order, or give one to a crystal that really has none."], "caution": "The crystal's structure or ground state is in some doubt; see the notes after the results.", "values": {"filled_shells": {"Co 3d": {"electrons_per_atom": 7.1, "centre_eV": -2.97, "lower_mark_eV": -5.9, "upper_mark_eV": -1.2}, "Rh 4d": {"electrons_per_atom": 7.0, "centre_eV": -3.5, "lower_mark_eV": -6.7, "upper_mark_eV": -0.6}, "Nb 4d": {"electrons_per_atom": 2.5, "centre_eV": -4.88, "lower_mark_eV": -7.0, "upper_mark_eV": -1.8}, "O 2p": {"electrons_per_atom": 4.8, "centre_eV": -3.97, "lower_mark_eV": -6.6, "upper_mark_eV": -1.3}}, "states_at_the_fermi_level_per_eV_per_atom": 0.066, "mean_states_per_eV_per_atom_in_ranges_from_the_fermi_level": {"−1.5 to 0 eV": 0.53, "−0.3 to 0 eV": 0.15, "0 to 0.3 eV": 0.27, "0 to 1.5 eV": 0.084}, "shares_at_the_fermi_level_percent": {"Rh 4d": 44, "O 2p": 44, "Co 3d": 7, "Nb 4d": 4, "the rest": 2}, "states_at_the_fermi_level_per_eV_per_atom_of_its_element": {"Co 3d": 0.043, "Rh 4d": 0.26, "Nb 4d": 0.022, "O 2p": 0.043}}, "structure": {"cell": {"a": 4.567, "c": 8.885}, "sites": [["Co", "2a", 0, 0, 0], ["Rh", "2a", 0, 0, 0.3366], ["Nb", "2a", 0, 0, 0.6595], ["O", "4c", 0.1905, 0.1905, 0.1635], ["O", "4c", 0.1945, 0.1945, 0.8368], ["O", "4c", 0.2109, 0.2109, 0.5063]], "relaxed_in": "r²SCAN+U (U = 2.3 eV on Co)", "starting_structure": "a calculated one from the Alexandria database"}, "ground_state": {"method": "r²SCAN+U", "program": "our DFT code", "energy_above_hull_meV_per_atom": 80, "magnetic_order": "ferromagnetic"}, "notes_on_the_results": {"notes": ["Within 1.5 eV of the Fermi level the density of states, per eV and atom and averaged over about 0.1 eV, is highest (0.99) at the lower end of that range. Unaveraged, it is under 0.002, as in a gap or a very light band, from about +0.48 to +1.23 eV.", "The remaining notes are on the crystal's structure and ground state.", "The crystal comes out as a metal with its U, which suits insulators: a U favours moments, and an order of charges or orbitals that would open a gap can be missed.", "The ground state leaves out spin–orbit coupling, which is strong on Rh, and can change or remove the moments, and with them the order and any gap."]}, "run_times": {"this_property": ["Our DFT code, r²SCAN+U single point with density of states (18 atoms, 256 k-points, 1,800-point k-mesh for the density of states, spin-polarised): 94 s on 16 vCPUs (AMD EPYC)."]}}